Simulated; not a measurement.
{"formula": "NaLuCl4", "space_group": "Pbcn", "property": "lattice thermal conductivity", "of": {"temperature_K": 300}, "method": {"name": "the phonons' Boltzmann equation with three-phonon, four-phonon and isotope scattering, and wave-like tunnelling between branches, on forces from r²SCAN+rVV10", "program": "The DFT code, phono3py 4.13 and FourPhonon 1.3, with our own scripts for the force constants", "known_error": "In our test of r²SCAN near 300 K on 7 crystals with such strongly damped phonons, it was typically a factor of 1.4 from the measured value, and mostly too low."}, "notes": ["The crystal is taken as perfectly ordered, and any mixing of its elements on one kind of site, as in a solid solution, would usually lower the conductivity, and greatly if their masses differ widely.", "The conductivity is a mean over directions, for the perfect lattice as it is at 0 K, whether or not that survives to this temperature.", "The force constants were fitted to the forces in 58 randomly displaced supercells, with Born charges found by perturbation theory with r²SCAN.", "The strongest bonds set the cubic forces' share, which says little of a loosely held atom.", "The carriers' medians are weighted by the heat that each mode carries, and that of the free path needn't be the product of the other two. These medians follow whichever modes still carry the heat, so more scattering can raise them.", "Branches are counted from the lowest at each wavevector.", "The phonons' mesh has 243 wavevectors, and a listed mode's share of the heat is that of all its equivalent wavevectors together. The modes nearest Γ also stand for the longer waves that the mesh misses, so their shares, and those of the lowest frequencies, depend on the mesh. The four-phonon rates are sampled at random, so the lifetime and share of a mode that is scattered mostly that way can be far off.", "Tunnelling between branches is in the conductivity, and is left out of the shares of the heat and of the medians.", "An element's sites are numbered in the order in which the structure lists them.", "Wavevectors q are in the reciprocal axes of the conventional cell.", "The remaining notes are on the crystal's structure and ground state.", "The gap of a halide in r²SCAN+rVV10 is typically 25 to 35% too narrow, by our tests."], "caution": "Some of these results are doubtful; see the notes after them.", "values": {"conductivity_W_per_m_K": 0.75, "conductivity_by_axis_W_per_m_K": {"a": 0.7, "b": 0.58, "c": 0.97}, "isotopically_pure_conductivity_W_per_m_K": 0.75, "conductivity_in_100_nm_grains_W_per_m_K": 0.64, "conductivity_by_axis_within_one_100_nm_grain_W_per_m_K": {"a": 0.62, "b": 0.49, "c": 0.81}, "frequency_below_which_heat_is_carried_in_100_nm_grains_cm-1": {"50%": 30, "90%": 121}, "percent_of_heat_by_the_lowest_three_branches_in_100_nm_grains": 50, "lattice_thermal_diffusivity_mm2_per_s": 0.5, "isochoric_heat_capacity_MJ_per_m3_K": 1.51, "heat_carriers": {"median_free_path_nm": 13, "median_speed_km_per_s": 1.4, "median_lifetime_ps": 10, "percent_of_heat_capacity_that_carries_half_the_heat": 0.89}, "frequency_below_which_heat_is_carried_cm-1": {"50%": 27, "90%": 105}, "percent_of_heat_by_frequency_cm-1": {"0 to 20": 32, "20 to 40": 41, "40 to 60": 6, "60 to 80": 6, "80 to 100": 4, "100 to 120": 2, "120 to 140": 3, "over 140": 5}, "percent_of_heat_by_branch": {"1": 22, "2": 21, "3": 13, "4": 8, "5": 11, "6": 3, "7 to 72": 23}, "modes_that_carry_the_most_heat": [{"branch": 3, "at": "q = (0, 0, 1/9)", "equivalent_wavevectors": 2, "frequency_cm-1": 20, "speed_km_per_s": 3.3, "lifetime_ps": 24, "percent_of_heat": 4.0}, {"branch": 1, "at": "q = (0, 0, 1/9)", "equivalent_wavevectors": 2, "frequency_cm-1": 10, "speed_km_per_s": 1.8, "lifetime_ps": 75, "percent_of_heat": 3.6}, {"branch": 4, "at": "q = (0, 1/3, 0)", "equivalent_wavevectors": 2, "frequency_cm-1": 22, "speed_km_per_s": 3.0, "lifetime_ps": 15, "percent_of_heat": 2.9}, {"branch": 5, "at": "q = (0, 1/3, 1/9)", "equivalent_wavevectors": 4, "frequency_cm-1": 29, "speed_km_per_s": 2.8, "lifetime_ps": 10, "percent_of_heat": 2.6}, {"branch": 2, "at": "q = (0, 1/3, 0)", "equivalent_wavevectors": 2, "frequency_cm-1": 12, "speed_km_per_s": 1.7, "lifetime_ps": 38, "percent_of_heat": 2.3}, {"branch": 1, "at": "q = (1/9, 0, 1/9)", "equivalent_wavevectors": 4, "frequency_cm-1": 13, "speed_km_per_s": 1.5, "lifetime_ps": 36, "percent_of_heat": 2.3}, {"branch": 3, "at": "q = (1/9, 0, 0)", "equivalent_wavevectors": 2, "frequency_cm-1": 16, "speed_km_per_s": 2.6, "lifetime_ps": 20, "percent_of_heat": 2.2}, {"branch": 5, "at": "q = (1/9, 1/3, 1/9)", "equivalent_wavevectors": 8, "frequency_cm-1": 32, "speed_km_per_s": 2.2, "lifetime_ps": 7.8, "percent_of_heat": 2.1}], "heat_capacity_weighted_anharmonic_linewidth_percent_of_frequency": 5.6, "cubic_forces_at_classical_thermal_displacements_percent_of_harmonic": 24, "four_phonon_percent_of_heat_carrying_phonons_scattering": 15, "tunnelling_percent_of_conductivity": 25}, "structure": {"cell": {"a": 6.1, "b": 15.686, "c": 6.531}, "sites": [["Na", "4c", 0, 0.181, 0.25], ["Lu", "4c", 0, 0.4271, 0.25], ["Cl", "8d", 0.2371, 0.4495, 0.5766], ["Cl", "8d", 0.2437, 0.3162, 0.0969]], "relaxed_in": "r²SCAN+rVV10", "starting_structure": "a calculated one from the Materials Project"}, "ground_state": {"method": "r²SCAN+rVV10", "program": "dft", "energy_above_hull_meV_per_atom": 0, "magnetic_order": "none"}, "notes_on_the_results": {"notes": ["The conductivity would be 15% higher without four-phonon scattering, and unchanged in the relaxation-time approximation.", "Our own correction for the longest sound waves, which phono3py's mesh samples poorly, gives 11% of the conductivity.", "The grains' walls are taken to scatter every phonon. The conductivity in grains includes 0.19 W/(m K) of tunnelling, which was calculated again with the walls' scattering added to the modes' widths. The values by axis within one grain include tunnelling.", "Tunnelling isn't calculated again for the mean values without four-phonon scattering and with one isotope of each element, but is held at 0.19 W/(m K).", "By the fitted force constants, the lowest optical mode at Γ is 25 cm⁻¹, moving the atoms mostly along a, with 55% of its kinetic energy on Lu and 43% on Cl (32% on Cl1 and 11% on Cl2); and the lowest mode of the waves that double the cell, at q = (0, 1/2, 0), is 16 cm⁻¹, moving the atoms mostly along a, with 53% of its kinetic energy on Lu and 42% on Cl (24% on Cl1 and 19% on Cl2). Under 40 cm⁻¹ the fit can be off by tens of cm⁻¹, and can hide a weak instability. A mode can be low because its atoms are heavy, so these shares needn't show which atom is held most loosely.", "At 300 K its phonons are strongly damped. Heat then also shifts their frequencies, which is left out, and can change the value by a third or more.", "A separate calculation of its harmonic spectrum, by frozen waves, found no imaginary mode at its own wavevectors."]}, "run_times": {"this_property": ["Drawing of randomly displaced supercells: 1 s on 4 vCPUs (AMD EPYC).", "r²SCAN+rVV10 single point, 62 runs: from 9 s (72 atoms, 2 k-points) to 38 s (120 atoms, 4 k-points) on 16 vCPUs (AMD EPYC), summing to 19 min.", "r²SCAN DFPT permittivity and Born charges with their ground state (24 atoms, 18 k-points, further k-points of its own for the field's response): 22 s on 16 vCPUs (AMD EPYC).", "phono3py and FourPhonon, phonon Boltzmann transport with three-phonon scattering and randomly sampled four-phonon processes, after a fit of force constants to given forces (24 atoms, 243 three-phonon q-points): 7.0 min on 16 vCPUs (AMD EPYC).", "Together these used 7.2 vCPU-hours."]}}